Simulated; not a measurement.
{"formula": "NaPmIn2I6", "space_group": "R3", "property": "relaxed structure and formation energy", "method": {"name": "r²SCAN+rVV10", "program": "our DFT code"}, "notes": ["A learned potential took the relaxation's first steps, and DFT finished it. No distortion of lower symmetry was looked for, except any that an order of spins or orbitals brings, so the crystal may be unstable against one.", "The values with spin–orbit coupling rest on a further run, with no atom moved. All the others leave it out. In our tests on six compounds, our DFT code and VASP differed by 0.01 eV per atom on average in the coupling's effect on the formation energy.", "The hull is built from a list of measured and predicted phases of these elements, in the same method. Most of those were relaxed by a learned potential and then loosely by DFT, which in a few left the potential's cell as it was.", "The density takes Pm's mass number as 145.", "A label such as In1 counts that element's sites, in the structure's order.", "Our list of phases has no other structure of this formula, so none was compared.", "Pm is calculated as trivalent, with its 4f electrons held in the core, so their moment and levels are left out. Its PAW file is pslibrary's, regenerated with an added f projector that was set by agreement with VASP.", "Holding 4f in the core leaves false steps in formation energy from one lanthanide to the next. The energy above the hull mostly cancels these steps. A frozen 4f shell overstates the lanthanides' contraction. In our r²SCAN tests against measured cells, insulators' volumes were typically 2% too large with Pr or Nd and 1 to 2% too small with Dy to Tm, against 0.5% too large with Y, La or Lu.", "Promethium has no stable isotope, so this crystal is radioactive.", "The gap in r²SCAN+rVV10 is usually too narrow, but the 4f levels that are left out, above all Pr's and Tb's, can really lie inside a wide gap, and make the real one narrower still.", "Its values with spin–orbit coupling are our DFT code's without it, plus the changes that VASP finds in r²SCAN, since our DFT code can't add it with our PAW files that hold 4f electrons in the core."], "structure": {"cell": {"a": 8.421, "c": 20.724}, "sites": [["Na", "3a", 0, 0, 0], ["Pm", "3a", 0, 0, 0.4943], ["In", "3a", 0, 0, 0.2847], ["In", "3a", 0, 0, 0.7929], ["I", "9b", -0.0041, 0.3968, 0.2396], ["I", "9b", 0.0646, 0.7089, 0.0696]], "relaxed_in": "r²SCAN+rVV10", "before_relaxation": {"source": "a calculated one from the Alexandria database", "space_group": "R3", "cell": {"a": 8.485, "c": 21.821}, "sites": [["Na", "3a", 0, 0, 0], ["Pm", "3a", 0, 0, 0.4941], ["In", "3a", 0, 0, 0.2943], ["In", "3a", 0, 0, 0.8], ["I", "9b", 0.0012, 0.3939, 0.238], ["I", "9b", 0.062, 0.7037, 0.0724]]}}, "values": {"formation_energy_eV_per_atom": -1.109, "energy_above_hull_meV_per_atom": 54, "band_gap_eV": 2.79, "gap_is_direct": false, "least_direct_gap_eV": 2.87, "density_g_per_cm3": 4.54, "volume_Å3_per_atom": 42.43, "magnetic_order_without_4f_moments": "none", "formation_energy_with_spin_orbit_eV_per_atom": -1.089, "band_gap_with_spin_orbit_eV": 2.72, "least_direct_gap_with_spin_orbit_eV": 2.79, "dimensions_of_bonding": 3, "is_polar": true, "nearest_neighbours_Å": {"Pm–I": 3.07, "Na–I": 3.12, "In–I": 3.46}, "neighbours": {"Na": "6 I (3 at 3.12 and 3 at 3.20 Å) [NaI₆ octahedron, angles 85 to 100°]", "Pm": "6 I (3 at 3.07 and 3 at 3.11 Å) [PmI₆ octahedron, angles 87 to 94°]", "In1": "6 I (3 at 3.47 and 3 at 3.49 Å)", "In2": "6 I (3 at 3.46 and 3 at 3.47 Å) [InI₆ octahedron, angles 76 to 109°]", "I1": "1 Pm at 3.07 Å, 1 Na at 3.20 Å and 2 In at 3.46 and 3.49 Å", "I2": "1 Pm at 3.11 Å, 1 Na at 3.12 Å and 2 In at 3.47 Å"}, "lowest_mixture_of_other_formulas": [{"formula": "InI", "space_group": "Cmcm", "share_of_atoms": 0.4, "formation_energy_eV_per_atom": -0.522, "structure_is_from": "the Materials Project"}, {"formula": "PmI3", "space_group": "Cmcm", "share_of_atoms": 0.4, "formation_energy_eV_per_atom": -1.651, "structure_is_by_analogy": true}, {"formula": "NaI", "space_group": "Fm-3m", "share_of_atoms": 0.2, "formation_energy_eV_per_atom": -1.472, "structure_is_from": "the Materials Project"}], "energy_above_that_mixture_meV_per_atom": 54}, "notes_on_the_results": {"notes": ["Through its 6 I, Na shares a face with 1 In, edges with 3 In, and corners with 6 Pm and 3 In. Through its 6 I, Pm shares a face with 1 In, edges with 3 In, and corners with 6 Na and 3 In. Through its 6 I, In1 shares a face with 1 Pm, edges with 3 Na, and corners with 3 Pm and 6 In (In–I–In 115 to 122°). Through its 6 I, In2 shares a face with 1 Na, edges with 3 Pm, and corners with 3 Na and 6 In (In–I–In 115 to 122°).", "The formation energy is relative to bcc Na, double hcp Pm, fcc In and solid I₂.", "No moments survive from a start with parallel spins.", "The band gap is indirect, from Γ to the zone-boundary point k = (0.5, 0, 0.5). The least direct gap lies at Γ. Here k is in the reciprocal axes of the conventional cell.", "In VASP's r²SCAN, the gap with spin–orbit coupling is 2.75 eV, against 2.82 eV without it."], "on_the_method": {"known_error": "On compounds with a large volume per atom in our tests, it missed measured formation enthalpies by 0.06 eV per atom and volumes by 1.7% on average. Its competing phases and elements may have used any of our builds. Put on one zero, their energies agreed within 0.13 meV per atom in nine of ten, but about one magnetic run in fifty ended in another state."}}, "run_times": {"relaxation_and_ground_state": ["The learned potential PET-OMat, first guess at the structure, which DFT may not use (10 atoms): 8 s on 4 vCPUs (AMD EPYC).", "Our DFT code, r²SCAN+rVV10 single point (10 atoms, 3×3×3 k-mesh, spin-polarised): 36 s on 4 vCPUs (Intel Xeon).", "Our DFT code, r²SCAN+rVV10 relaxation, 2 runs (10 atoms): 14 s (98 k-points, 2 steps) and 16 s (3×3×3 k-mesh, 7 steps) on 16 vCPUs (Intel Xeon).", "Our DFT code, r²SCAN+rVV10 single point with band energies (10 atoms, 3×3×3 k-mesh, bands at 44 k-points): 16 s on 16 vCPUs (Intel Xeon).", "Our DFT code, r²SCAN+rVV10 single point with band energies, 2 runs (10 atoms, 3×3×3 k-mesh): 34 s (bands at 15 k-points) and 41 s (bands at 25 k-points) on 4 vCPUs (Intel Xeon)."]}}